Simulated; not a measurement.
{"formula": "C16H18OS", "space_group": "P-1", "property": "orbital make-up of the electronic states", "method": {"name": "r²SCAN+rVV10, with Löwdin's projections of the states", "program": "our DFT code", "known_error": "In our tests on 61 crystals, our DFT code and VASP agreed within 0.05 eV on a centre and 1 point on a share nine times in ten, but another choice of orbitals often changes a share by 10 to 60% of itself, and typically moves a centre by 0.1 eV, or by 0.3 for an early metal's d and 0.7 for a metal's p."}, "notes": ["Our DFT code projects the states on free atoms' orbitals, made orthogonal by Löwdin's method, and our own script averages over energy, so counts and shares are approximate.", "A shell's centre is the mean energy of the middle 80% of its filled states, over all its element's atoms, and its marks are the means around their 10% and 90% points. Its count includes its share of the bonds, so a formally empty shell has one too.", "What a shell has below the lowest energy that is counted, as in the 2s bands of N, O and F, is left out, so its count can be short.", "Energies are from the valence-band top, and states are counted down to −12 eV. A shell may have gaps between its marks, so its centre is a mean and needn't be a level. Weight in a distant band can pull a mark far out, and the centre too.", "The shares of the highest filled and the lowest empty state are means over any states that are degenerate with them. Those within 0.3 eV can differ, since a flatter band nearby can outweigh that state.", "The rest of the states lies in shells that aren't named, such as most elements' outer s, or in no orbital, as between the atoms.", "The remaining notes are on the crystal's structure and ground state.", "In a crystal of molecules, the gap in r²SCAN+rVV10 was typically 35 to 45% narrower than by G₀W₀ in our tests."], "values": {"filled_shells": {"C 2p": {"electrons_per_atom": 2.9, "centre_eV": -4.62, "lower_mark_eV": -9.0, "upper_mark_eV": -1.0}, "H 1s": {"electrons_per_atom": 0.7, "centre_eV": -5.52, "lower_mark_eV": -9.7, "upper_mark_eV": -2.8}, "O 2p": {"electrons_per_atom": 4.8, "centre_eV": -2.73, "lower_mark_eV": -6.2, "upper_mark_eV": -0.2}, "S 3p": {"electrons_per_atom": 2.8, "centre_eV": -4.52, "lower_mark_eV": -7.7, "upper_mark_eV": -0.4}}, "shares_within_0.3_eV_of_the_valence_band_top_percent": {"O 2p": 50, "S 3p": 23, "C 2p": 14, "H 1s": 4, "the rest": 10}, "shares_within_0.3_eV_of_the_conduction_band_bottom_percent": {"C 2p": 88, "H 1s": 2, "S 3p": 1, "the rest": 9}, "shares_of_the_highest_filled_state_percent": {"O 2p": 49, "S 3p": 24, "C 2p": 13, "H 1s": 4, "the rest": 10}, "shares_of_the_lowest_empty_state_percent": {"C 2p": 85, "H 1s": 3, "S 3p": 2, "the rest": 10}}, "structure": {"cell": {"a": 5.457, "b": 8.905, "c": 13.469, "alpha": 84.11, "beta": 86.36, "gamma": 84.4}, "sites": [["C", "2i", 0.0248, 0.1235, 0.3655], ["C", "2i", 0.0307, 0.0136, 0.8064], ["C", "2i", 0.1589, 0.0805, 0.1951], ["C", "2i", 0.1642, 0.9699, 0.6373], ["C", "2i", 0.1855, 0.1485, 0.2823], ["C", "2i", 0.1914, 0.0391, 0.7235], ["C", "2i", 0.2237, 0.2516, 0.0389], ["C", "2i", 0.2332, 0.4614, 0.6341], ["C", "2i", 0.2463, 0.4594, 0.8805], ["C", "2i", 0.26, 0.3807, 0.5506], ["C", "2i", 0.3235, 0.11, 0.1027], ["C", "2i", 0.3424, 0.7294, 0.3986], ["C", "2i", 0.369, 0.6477, 0.3153], ["C", "2i", 0.3883, 0.5372, 0.7918], ["C", "2i", 0.4192, 0.4496, 0.7015], ["C", "2i", 0.473, 0.2859, 0.5336], ["H", "2i", 0.0483, 0.1758, 0.4331], ["H", "2i", 0.0501, 0.0688, 0.8733], ["H", "2i", 0.0358, 0.2431, 0.0171], ["H", "2i", 0.0638, 0.4327, 0.862], ["H", "2i", 0.0673, 0.5363, 0.647], ["H", "2i", 0.1149, 0.3928, 0.4983], ["H", "2i", 0.1768, 0.8048, 0.4097], ["H", "2i", 0.226, 0.3539, 0.0772], ["H", "2i", 0.2308, 0.5289, 0.9434], ["H", "2i", 0.2242, 0.6605, 0.2626], ["H", "2i", 0.2874, 0.9915, 0.5721], ["H", "2i", 0.3347, 0.2198, 0.2853], ["H", "2i", 0.3368, 0.1132, 0.7258], ["H", "2i", 0.2898, 0.6489, 0.7733], ["H", "2i", 0.3323, 0.0123, 0.0591], ["H", "2i", 0.4306, 0.444, 0.184], ["H", "2i", 0.511, 0.1233, 0.1224], ["H", "2i", 0.4955, 0.2253, 0.4673], ["O", "2i", 0.3382, 0.6882, 0.0509], ["S", "2i", 0.4091, 0.2789, 0.923]], "relaxed_in": "r²SCAN+rVV10", "starting_structure": "a measured one from the Crystallography Open Database"}, "ground_state": {"method": "r²SCAN+rVV10", "program": "our DFT code", "energy_above_hull_meV_per_atom": 144, "magnetic_order": "none"}, "run_times": {"this_property": ["Our DFT code, r²SCAN+rVV10 single point with density of states (72 atoms, 45 k-points, 350-point k-mesh for the density of states): 2.6 min on 16 vCPUs (Intel Xeon)."]}}